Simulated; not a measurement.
{"formula": "CoO", "space_group": "R-3m", "property": "sound speeds, the Debye temperature, and rough estimates of the thermal conductivity", "method": {"name": "Christoffel's equation for sound, starting from the crystal as relaxed in revPBE", "program": "dft", "run_in": "revPBE", "by_quantity": ["Debye temperature, longitudinal speed of sound, transverse speed of sound: revPBE, from the elastic constants"], "in_general": "The elastic constants, from strained cells in the ground state's own method, give the speeds and the Debye temperature. Cahill's model gives the conductivity of a glass, and Slack's formula a rough one for the crystal, with no scattering calculated and the anharmonicity guessed from Poisson's ratio. In our test on 51 measured crystals, with r²SCAN's elastic constants, Slack's was typically off by a factor of 2.6, either way. The ground state's own program gives the stresses. Our own scripts fit the elastic constants to them, and apply the published formulas.", "caveats": ["The ground state's runs didn't search the filling of the open d or f shell, so a state of lower energy, perhaps with a gap, may have been missed."]}, "values": {"longitudinal_sound_speed_of_a_polycrystal_in_km/s": 6.35, "shear_sound_speed_of_a_polycrystal_in_km/s": 3.19, "Debye_mean_of_the_sound_speeds_in_km/s": 3.55, "highest_sound_speed_in_any_direction_in_km/s": 7.24, "lowest_sound_speed_in_any_direction_in_km/s": 2.88, "acoustic_impedance_of_a_polycrystal_in_MRayl": 41.7, "Debye_temperature_from_the_elastic_constants_in_K": 499, "least_lattice_thermal_conductivity_at_300_K_by_Cahill's_model_in_W/(m_K)": 1.29, "lattice_thermal_conductivity_at_300_K_by_Slack's_formula_in_W/(m_K)": null}, "structure": {"cell": {"a": 2.858, "c": 8.031}, "sites": [["Co", "3a", 0, 0, 0], ["O", "3b", 0, 0, 0.5]], "relaxed_in": "revPBE", "starting_structure": "a measured one from the Crystallography Open Database"}, "notes_on_the_results": {"notes": ["Sound, from the elastic constants by the DFT code's revPBE: in a polycrystal 6.35 km/s lengthwise and 3.19 in shear, from a bulk modulus of 176 GPa, a shear modulus of 66.7 GPa and a density of 6.57 g/cm³. Its acoustic impedance is 41.7 MRayl.", "The three waves' speeds in km/s are 5.90, 3.59 and 2.88 along a; 7.24, 3.46 and 3.46 along c. Over all directions they range from 2.88 to 7.24.", "Debye temperature: 499 K, from a mean speed of 3.55 km/s, which is over the single crystal's directions and weights the slowest waves most.", "Cahill's model gives 1.29 W/(m K) at 300 K for the conductivity that its lattice would have as a glass, which is roughly the least that it could have.", "In revPBE it is a metal, whose electrons carry and scatter heat, so Slack's estimate is left out."]}, "run_times": {"this_calculation": ["revPBE relaxation in a fixed cell for the elastic constants, 5 runs (4 atoms, 26×26×26 k-mesh, spin-polarised, 1 step): 32 s to 3.3 min each on 16 vCPUs, summing to 8.2 min."]}}